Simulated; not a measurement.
{"formula": "Fr2KRuF6", "space_group": "Fm-3m", "property": "magnetocrystalline anisotropy and orbital moments", "method": {"name": "r²SCAN with spin–orbit coupling", "program": "dft", "known_error": "Our tests hardly cover such a crystal, and so don't give its error."}, "notes": ["These values belong to the calculated collinear order, which may well not be the real one, and another order would have others.", "With 4d and 5d ions we have set three insulators against measurements, whose sizes are uncertain by a factor of two or three. For SrRu₂O₆ and NaOsO₃ r²SCAN gave the measured easy axis, but a smaller size, by up to about five times, or fifteen with canting left out. For (NH₄)₂ReF₆, with rubidium standing in for its ammonium, it gave about twice the size that a powder's susceptibility suggests, and the other sign.", "The finest k-mesh has 245 points, with a smearing of 0.05 eV.", "The anisotropy is for 0 K, and includes the dipolar energy.", "The remaining notes are on the crystal's structure and ground state.", "Nearly all the compounds of Fr from which the hull is built are copies of like elements' compounds, so a missing competing phase is likelier than usual.", "The magnetic orders were compared without spin–orbit coupling, which is strong on Ru, and can change which is lowest.", "r²SCAN can choose the wrong magnetic order, or give one to a crystal that really has none."], "caution": "Some of these results are doubtful; see the notes after them.", "values": {"spin_magnetisation_T": 0.06}, "structure": {"cell": {"a": 9.189}, "sites": [["Fr", "8c", 0.25, 0.25, 0.25], ["K", "4a", 0, 0, 0], ["Ru", "4b", 0.5, 0.5, 0.5], ["F", "24e", 0.2811, 0, 0]], "relaxed_in": "r²SCAN", "starting_structure": "a guess, made by putting other elements into another crystal's structure, with its cell estimated from like compounds, by learned potentials and a fit to DFT's volumes"}, "ground_state": {"method": "r²SCAN", "program": "dft", "energy_above_hull_meV_per_atom": 0, "magnetic_order": "ferromagnetic", "kind_of_order_is_decided_in_this_method": false}, "notes_on_the_results": {"notes": ["These values may be far off, even in sign, since it is an insulator whose Ru has 3 of one spin's d orbitals, and 2 of the other's, over 80% full.", "The anisotropy is from self-consistent runs with spin–orbit coupling, since second variation fails for it. In r²SCAN, without the coupling, the spin moments within atomic spheres are Ru 0.64; F 0.03 and −0.01 μB. Without spin–orbit coupling, and on a rough k-mesh, the gap is about 0.8 eV. With the coupling, the narrowest in the self-consistent runs is 0.74 eV.", "The spins come out lying in the plane at right angles to a. Along a they cost 1.51 meV per magnetic atom more, so K = −1.25 MJ/m³. The order has less symmetry than the crystal, and these directions are for one of its domains.", "No orbital moments are given, since they come from second variation, which fails for this crystal.", "The anisotropy field 2|K|/M would be 52.1 T, but no field, magnetic hardness or energy product is given as a value where μ₀M is under 0.2 T.", "The remaining notes are on the crystal's structure and ground state.", "The magnetic order is undecided, since the lowest states are too close to rank with confidence.", "A distortion to a lower symmetry strains the crystal by up to 0.9% and shifts atoms by up to 0.03 Å, which is averaged out in the structure that is given.", "Without a U, the gap in r²SCAN of a compound with moments on an open d shell can be several times too narrow."]}, "run_times": {"this_property": ["r²SCAN single point with force-theorem magnetic anisotropy, stopped by an error (10 atoms, 75 k-points, spin-polarised): 16 s on 16 vCPUs (Intel Xeon).", "r²SCAN single point (10 atoms, 75 k-points, spin-polarised): 42 s on 4 vCPUs (Intel Xeon).", "pymatgen, Ewald sums of magnetic dipoles: 1 s on 4 vCPUs (AMD EPYC).", "r²SCAN+SOC single point, 3 runs (10 atoms, 75 k-points): 1.9 to 2.2 min each on 4 vCPUs (Intel Xeon), summing to 6.2 min.", "r²SCAN+SOC single point, 3 runs (10 atoms, 245 k-points): 82 s to 1.7 min each on 16 vCPUs (Intel Xeon), summing to 4.7 min.", "Together these used 1.8 vCPU-hours."]}}